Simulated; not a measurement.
{"formula": "Sr2ZrPt4Ga3", "space_group": "P-4m2", "property": "plasma frequency and Fermi velocity", "method": {"name": "r²SCAN", "program": "The DFT code and BoltzTraP2 26.3.1", "known_error": "In our tests on 28 metals, its plasma frequencies missed the measured ones by 13% in the median and were mostly too high, most of all in the magnets Fe and FeSn, at 1.7 and 2.6 times the measured."}, "notes": ["BoltzTraP2 interpolated the bands from 654 irreducible k-points. The sums over the Fermi surface are at 300 K, without spin–orbit coupling. The plasma frequency is Drude's, unscreened. All electrons are taken to have one mean free path λ, which isn't calculated. Correlations that make electrons heavier are left out."], "structure": {"cell": {"a": 4.294, "c": 11.084}, "sites": [["Sr", "2g", 0, 0.5, 0.265], ["Zr", "1a", 0, 0, 0], ["Pt", "1c", 0.5, 0.5, 0.5], ["Pt", "1d", 0, 0, 0.5], ["Pt", "2g", 0, 0.5, 0.8538], ["Ga", "1b", 0.5, 0.5, 0], ["Ga", "2g", 0, 0.5, 0.6231]], "relaxed_in": "r²SCAN", "starting_structure": "a calculated one from the Alexandria database"}, "values": {"plasma_frequency_eV": 3.09, "rms_fermi_velocity_1e5_m_per_s": 3.22, "resistivity_times_mean_free_path_1e-16_ohm_m2": 18.5, "lowest_plasma_frequency_eV": 1.54, "highest_plasma_frequency_eV": 3.62, "resistivity_times_mean_free_path_along_best_axis_1e-16_ohm_m2": 13.3, "resistivity_times_mean_free_path_along_worst_axis_1e-16_ohm_m2": 83.1}, "ground_state": {"method": "r²SCAN", "program": "dft", "energy_above_hull_meV_per_atom": 46, "magnetic_order": "none"}, "notes_on_the_results": {"notes": ["The plasma frequency is 3.62 eV in the ab plane and 1.54 along c, with a root mean square of 3.09. On their own k-mesh, these sums have 0.72 states per eV and atom at the Fermi level.", "The resistivity times λ is 13.3 × 10⁻¹⁶ Ω m² in the ab plane and 83.1 along c, with a harmonic mean of 18.5."]}, "run_times": {"this_property": ["r²SCAN single point with band energies (10 atoms, 256 k-points, bands at 50 k-points): 28 s on 4 vCPUs (AMD EPYC).", "r²SCAN single point with band energies, 6 runs (10 atoms, 256 k-points): from 15 s (bands at 105 k-points) to 46 s (bands at 320 k-points) on 16 vCPUs (AMD EPYC), summing to 3.1 min.", "BoltzTraP2, band interpolation and Boltzmann transport, 4 runs (10 atoms, 8 bands): from 4 s (50 irreducible k-points) to 8 s (654 irreducible k-points) on 4 vCPUs (AMD EPYC), summing to 23 s.", "Together these used 52 vCPU-minutes."]}}